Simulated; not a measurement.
{"formula": "K2CuBr4", "space_group": "P4/mmm", "property": "relaxed structure and formation energy", "method": {"name": "r²SCAN+rVV10", "program": "dft"}, "notes": ["A learned potential took the relaxation's first steps, and DFT finished it. No distortion of lower symmetry was looked for, except any that an order of spins or orbitals brings, so the crystal may be unstable against one.", "The hull is built from a list of measured and predicted phases of these elements, in the same method. Most of those were relaxed by a learned potential and then loosely by DFT, which in a few left the potential's cell as it was.", "In our tests the cohesive energies of 22 transition metals missed by 0.4 eV per atom on average, and a compound carries its elements' errors in proportion.", "The formation energy is relative to bcc K, fcc Cu and solid Br₂.", "A non-collinear magnetic order, of which none was calculated, may be lower.", "Its gap is called direct or indirect in the zone of the magnetic cell, which is twice as large as the crystal's primitive cell and folds its bands.", "Without a U, the gap in r²SCAN+rVV10 of a compound with moments on an open d shell can be several times too narrow.", "r²SCAN+rVV10 can choose the wrong magnetic order, or give one to a crystal that really has none."], "caution": "Some of these results are doubtful; see the notes after them.", "structure": {"cell": {"a": 7.399, "c": 4.19}, "sites": [["K", "2e", 0, 0.5, 0.5], ["Cu", "1a", 0, 0, 0], ["Br", "4j", 0.2316, 0.2316, 0]], "relaxed_in": "r²SCAN+rVV10", "before_relaxation": {"source": "a calculated one, made by putting other elements into a structure from the Materials Project or the Crystallography Open Database and relaxing it with the learned potential PET-OMat", "space_group": "P4/mmm", "cell": {"a": 7.509, "c": 4.444}, "sites": [["K", "2e", 0, 0.5, 0.5], ["Cu", "1a", 0, 0, 0], ["Br", "4j", 0.2303, 0.2303, 0]]}}, "values": {"formation_energy_eV_per_atom": -1.294, "energy_above_hull_meV_per_atom": 20, "cohesive_energy_eV_per_atom": 2.99, "band_gap_eV": 0.93, "gap_is_direct": false, "least_direct_gap_eV": 1.0, "density_g_per_cm3": 3.34, "volume_Å3_per_atom": 32.77, "magnetic_order": "antiferromagnetic", "kind_of_order_is_decided_in_this_method": true, "net_moment_μB_per_formula_unit": 0.0, "dimensions_of_bonding": 3, "is_polar": false, "nearest_neighbours_Å": {"Cu–Br": 2.42, "K–Br": 3.36}, "neighbours": {"K": "8 Br at 3.36 Å [KBr₈ cube]", "Cu": "4 Br at 2.42 Å [CuBr₄ square]", "Br": "1 Cu at 2.42 Å and 4 K at 3.36 Å"}, "lowest_mixture_of_other_formulas": [{"formula": "KCuBr3", "space_group": "P2_1/c", "share_of_atoms": 0.714, "formation_energy_eV_per_atom": -1.048, "structure_is_by_analogy": true}, {"formula": "KBr", "space_group": "Fm-3m", "share_of_atoms": 0.286, "formation_energy_eV_per_atom": -1.979, "structure_is_from": "the Materials Project"}], "energy_above_that_mixture_meV_per_atom": 20}, "notes_on_the_results": {"notes": ["Learned potentials relaxed some other structures of this formula and put them higher, and DFT didn't calculate them, so one may still be lower. The nearest is in space group Pnma, and is estimated to lie about 35 meV per atom higher.", "The relaxed crystal is itself among the listed phases, one from Alexandria."], "on_the_method": {"known_error": "On compounds with a large volume per atom in our tests, it missed measured formation enthalpies by 0.06 eV per atom and volumes by 1.7% on average. Its competing phases and elements may have used any of our builds. Put on one zero, their energies agreed within 0.13 meV per atom in nine of ten, but about one magnetic run in fifty ended in another state."}}, "run_times": {"relaxation_and_ground_state": ["The learned potential PET-MAD, first guess at the structure, which DFT may not use (7 atoms): 9 s on 4 vCPUs (Intel Xeon).", "r²SCAN+rVV10 single point, 13 runs: from 7 s (7 atoms, 48 k-points, light settings) to 23 s (14 atoms, 32 k-points, spin-polarised, light settings) on 4 vCPUs (Intel Xeon), summing to 3.3 min.", "r²SCAN+rVV10 single point (14 atoms, 96 k-points, spin-polarised): 8 s on 16 vCPUs (Intel Xeon).", "r²SCAN+rVV10 relaxation (7 atoms, 72 k-points, spin-polarised, 5 steps): 12 s on 16 vCPUs (Intel Xeon).", "r²SCAN+rVV10 single point with band energies, 2 runs (14 atoms, 96 k-points, spin-polarised): 9 s (bands at 9 k-points) and 21 s (bands at 38 k-points) on 16 vCPUs.", "Together these used 27 vCPU-minutes."]}}